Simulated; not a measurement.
{"property": "formation energy of a set of charged defects, by several methods", "host": "SrTe", "host_structure": "rock-salt", "defect": "Schottky pair", "definition": "The energy to make a vacancy of Sr and one of Te, whose ions go to extend the crystal, with the defects far apart and fully charged.", "in_every_method": "The structures are r²SCAN's, in fixed supercells on the host's r²SCAN lattice, and the other methods' values are at those. A method shares the doubts of those that it builds on. There is no zero-point, thermal or spin–orbit term, and the two functionals have no added dispersion term. The supercells have no spin polarisation.", "check_against_measurements": "The measured energies were of five alkali halides and three fluorite-type fluorides, and are themselves unsure by 0.1 to 0.3 eV. None was of doubly charged defects, for which the error from the cell's size is likely to be several times as large.", "methods": [{"method": "r²SCAN", "program": "dft", "how": "Plane-wave PAW DFT at 520 eV, in 216 sites. The structures were relaxed with Γ alone, and the value is from single points with one mean-value k-point. It includes 0.77 eV for the periodic images, as point charges in r²SCAN's static permittivity of 10.5.", "known_error": "It missed 8 measured pair energies of halides by 0.20 eV on average (at worst 0.31 too low).", "formation_energy_eV": 4.8}, {"method": "HSE06", "program": "dft", "how": "r²SCAN's value, plus the change from r²SCAN to HSE06 in self-consistent single points, in 64 sites at 520 eV with one mean-value k-point.", "known_error": "It missed 8 measured pair energies of halides by 0.32 eV on average (at worst 0.52 too low).", "formation_energy_eV": 4.58}, {"method": "RPA+ on r²SCAN's orbitals", "program": "dft", "how": "r²SCAN's value, plus the change from r²SCAN to exact exchange with random-phase correlation and a local short-range correction, evaluated once on r²SCAN's orbitals. That is for the whole cell of 64 sites at 500 eV, without the cores' correlation, at the one k-point (½, ½, 0).", "known_error": "It missed 8 measured pair energies of halides by 0.12 eV on average (at worst 0.31 too high).", "formation_energy_eV": 5.12, "each_run_with_its_scf": ["38.5 minutes on 32 vCPUs, with 31 GiB", "41.5 minutes on 32 vCPUs, with 30 GiB", "37.3 minutes on 32 vCPUs, with 30 GiB"]}, {"method": "RPA+ on HSE06's orbitals", "program": "dft", "how": "HSE06's value, plus the change from HSE06 to exact exchange with random-phase correlation and a local short-range correction, evaluated once on HSE06's orbitals. That is for the whole cell of 64 sites at 500 eV, without the cores' correlation, at the one k-point (½, ½, 0).", "known_error": "It missed 8 measured pair energies of halides by 0.12 eV on average (at worst 0.31 too high).", "formation_energy_eV": 5.12, "each_run_with_its_scf": ["55.7 minutes on 32 vCPUs, with 38 GiB", "54.2 minutes on 32 vCPUs, with 38 GiB", "49.8 minutes on 32 vCPUs, with 37 GiB"]}], "structures": {"about": "r²SCAN's places in the smaller cell, in Å, of the atoms near the change, in the perfect crystal and then with each defect.", "unit_cell_ang": [[6.706, 0.0, 0.0], [0.0, 6.706, 0.0], [0.0, 0.0, 6.706]], "supercell_ang": [[13.412, 0.0, 0.0], [0.0, 13.412, 0.0], [0.0, 0.0, 13.412]], "atoms": [["Sr 0.00 0.00 0.00 → absent"], ["Te 0.00 0.00 0.00 → absent"]]}, "run_times": ["r²SCAN relaxation of the crystal, in the DFT code (8 atoms): 14 s on 16 vCPUs (AMD EPYC).", "r²SCAN relaxation, in the DFT code, 4 runs (63 to 215 atoms): 24 to 183 s each on 16 vCPUs (AMD EPYC).", "r²SCAN single point, in the DFT code, 6 runs (63 to 216 atoms): 16 to 228 s each on 16 vCPUs (AMD EPYC).", "HSE06 single point, in the DFT code, 3 runs (63 to 64 atoms): 113 to 117 s each on 16 vCPUs (AMD EPYC).", "RPA+ single point on r²SCAN's orbitals, in the DFT code, 3 runs (63 to 64 atoms): 2,241 to 2,488 s each on 32 vCPUs (AMD EPYC).", "RPA+ single point on HSE06's orbitals, in the DFT code, 3 runs (63 to 64 atoms): 2,987 to 3,343 s each on 32 vCPUs (AMD EPYC)."]}